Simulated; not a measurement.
{"molecule": "SiF3(OH)", "what": "The cross section and rate for the ionisation of trifluoro(hydroxy)silane by electrons, with its polarisability, in the gas", "formula": "HF3OSi", "ligands": {"OH": "hydroxo"}, "about": "Each species is calculated as one molecule in vacuum, in its lowest form found. Molecules are chosen to fill series, and some have never been made.", "series": ["The ions of MF3(OH), in the gas", "The ions of Si(OH)X3, in the gas", "The ions of SiF3X, in the gas", "The ions of SiFₙ(OH), in the gas", "The ions of SiF₄₋ₙ(OH)ₙ, in the gas"], "method": {"structure": "The lowest form found of the neutral, a singlet, from starts that the learned potential OrbMol-v2 proposed. It was relaxed in ωB97X-D3(BJ), in PySCF.", "cross_section": "The binary-encounter-Bethe (BEB) model of Kim and Rudd (Phys. Rev. A 50, 3954), a formula with no fitted constant, on the binding and kinetic energies of Hartree–Fock orbitals from PySCF 2.15.1. Those are in def2-TZVP. The level with the largest share (97%) of the orbital that ωB97X-D3(BJ)'s ion lacks is moved to ωB97M-V's vertical ionisation energy, as is any that lies above that, and the others keep Hartree–Fock's energies, which are often too deep. The rates depend strongly on those levels, so they're rougher than the peak. It's the total over all the ions that a collision gives, but leaves out excitation followed by autoionisation. Orbitals of like energies are listed together. Atoms beyond Ne have that basis uncontracted, and SBKJC core potentials, after Huo and Kim (Chem. Phys. Lett. 319, 576). Ionisation from those cores is left out.", "on_G₀W₀'s_levels": "The same sum, on ωB97X-D3(BJ)'s orbitals in that basis, with their binding energies from PySCF's G₀W₀ (density-fitted, by analytic continuation), and with no level moved. Each estimates a band of the photoelectron spectrum, without spin–orbit coupling, though beyond about 20 eV a real band often breaks up into satellites. Levels that DFT puts deeper than 40 eV only keep DFT's energies, and are marked so. A level's make-up is Löwdin's, in the free atoms' orbitals.", "dipole_and_polarisability": "ωB97M-V without its VV10 term, in PySCF, with all electrons in x2c-TZVPPall and diffuse functions. The polarisability is the electronic part alone, from the dipole in small static fields."}, "checks_against_measurements": ["On 13 measured peak cross sections of main-group molecules (etchants, CO2 and halides of Si, Ga, Ge and Sn), BEB on Hartree–Fock's levels is off by a mean of 1.54 Å² (20.6%), and it misses the limits that were set beforehand (20% in values, 50% in their differences, and 85% of those with the right sign). Its mean signed error is -9.8%, and its largest is 3.71 Å². Its differences between related molecules are 38% off, and 10 of the 11 that are clearly not zero have the right sign. On those 13, BEB on G₀W₀'s levels is off by 22.7%, and misses the limits too. On 7 more (alcohols, oxides of nitrogen and C2H2), which are too few to judge, the two are off by 12.5% and 20.6%, or 16.1% and 19.5% with a rough value for SiMe4.", "The rates, and the cross sections away from the peak, aren't checked.", "On 240 measured photoelectron bands up to 20 eV, of 50 small closed-shell molecules with no metal (matched in order), G₀W₀ is off by a mean of 0.24 eV (1.6%) and at most 1.0 eV, which passes the limit of 3% that was set beforehand. On 58 measured first bands of closed shells, many with heavy atoms, G₀W₀ is off by a mean of 0.15 eV (1.3%) and at most 0.5 eV, which passes the limit of 3% that was set beforehand. Radicals' aren't checked.", "On 16 measured polarisabilities (of hydrides, halides, three metallocenes and OsO4), ωB97M-V is off by a mean of 0.31 Å³ (3.6%), which passes the limit of 6% that was set beforehand, as do its trends. It had no case like this one, so this counts as unchecked."], "vertical_ionisation_energy_eV": {"ωB97M-V": 13.75, "PBE0-D3(BJ)": 13.54, "r²SCAN-D4": 13.21, "B2GP-PLYP-D3(BJ)": 13.87, "CCSD(T)": 13.94}, "Hartree–Fock_orbitals_[binding_eV,kinetic_eV,electrons]": [[15.5, 62.8, 2, "moved to the ionisation energy"], [16.3, 64.4, 2], [17.9, 88.5, 2], [18.4, 84.1, 4], [19.1, 79.4, 6], [20.5, 75.4, 4], [21.1, 63.2, 2], [22.9, 63.1, 2], [37.9, 71.9, 2], [44.2, 102.3, 6], [560.7, 794.3, 2], [716.2, 1013.4, 6]], "BEB_cross_section_Å²": {"15 eV": 0.0503, "20 eV": 0.485, "30 eV": 2.44, "50 eV": 4.74, "70 eV": 5.79, "100 eV": 6.31, "200 eV": 5.87, "500 eV": 3.9, "1000 eV": 2.49}, "its_peak": {"eV": 116, "Å²": 6.36}, "BEB_rate_coefficient_for_Maxwellian_electrons_m³_per_s": {"kT = 2 eV": {"value": 1.1e-17, "with_the_methods'_highest_and_lowest_ionisation_energies": [1e-17, 1.4e-17]}, "kT = 3 eV": {"value": 1.9e-16, "with_the_methods'_highest_and_lowest_ionisation_energies": [1.9e-16, 2.2e-16]}, "kT = 5 eV": {"value": 2.5e-15, "with_the_methods'_highest_and_lowest_ionisation_energies": [2.5e-15, 2.7e-15]}, "kT = 10 eV": {"value": 2.3e-14, "with_the_methods'_highest_and_lowest_ionisation_energies": [2.3e-14, 2.4e-14]}}, "on_G₀W₀'s_levels": {"G₀W₀_levels_[binding_eV,kinetic_eV,electrons,make-up]": [[14.0, 66.2, 2, "85% O 2p"], [14.8, 69.0, 2, "74% O 2p, 20% F 2p"], [15.9, 90.5, 2, "100% F 2p"], [16.5, 83.7, 4, "90% F 2p"], [17.2, 79.8, 6, "91% F 2p"], [18.7, 76.8, 4, "86% F 2p"], [19.5, 65.5, 2, "51% F 2p, 30% O 2p"], [21.1, 58.1, 2, "38% F 2p, 35% O 2p"], [33.1, 72.7, 2, "72% O 2s"], [38.1, 105.6, 4, "88% F 2s"], [38.9, 96.2, 2, "81% F 2s"], [524.1, 793.8, 2, "100% O 1s", "DFT's"], [674.3, 1012.8, 6, "100% F 1s", "DFT's"]], "BEB_cross_section_Å²": {"15 eV": 0.042, "20 eV": 0.873, "30 eV": 3.17, "50 eV": 5.72, "70 eV": 6.81, "100 eV": 7.3, "200 eV": 6.67, "500 eV": 4.39, "1000 eV": 2.79}, "its_peak": {"eV": 111, "Å²": 7.33}, "BEB_rate_coefficient_for_Maxwellian_electrons_m³_per_s": {"kT = 2 eV": 1.6e-17, "kT = 3 eV": 2.9e-16, "kT = 5 eV": 3.5e-15, "kT = 10 eV": 3e-14}, "agreement": "Its first level, at 14.01 eV, is 2% above ωB97M-V's vertical ionisation energy. Its peak is 15% above that on Hartree–Fock's levels, and its rate at kT = 3 eV is 51% above theirs."}, "in_ωB97M-V": {"dipole_moment_D": 2.12, "mean_polarisability_Å³": 4.0}, "atoms_in_ωB97X-D3(BJ)_Å": "Si 0.000 0.000 0.000; F -0.024 -1.381 -0.764; F -1.469 0.262 0.515; F 0.955 -0.127 1.241; O 0.548 1.199 -0.922; H 0.105 1.429 -1.740", "run_times": ["ωB97X-D3(BJ) relaxations of a neutral species, with its vibrations, and its single points in four functionals and with spin–orbit coupling, and its ions at that structure, its Hartree–Fock orbitals and its dipole in small fields, in PySCF (6 atoms): 180 s on 4 vCPUs (Intel Xeon).", "ωB97X-D3(BJ) single points of a neutral and its cation, with the neutral's Hartree–Fock orbitals and G0W0 levels, in PySCF (6 atoms): 33 s on 4 vCPUs (AMD EPYC)."]}